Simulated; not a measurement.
{"material": "monolayer Bi₂Se₃ on graphite", "family": "contacts to monolayer semiconductors", "design": {"channel": "Bi2Se3", "contact": "graphite", "face": null}, "system": "monolayer Bi₂Se₃ on graphite", "channel": "Bi₂Se₃", "contact": "graphite", "contact_structure": "Bernal", "contact_face": "(0001)", "method": "One unstrained sheet on a slab of the contact, relaxed in r²SCAN+rVV10 by our DFT code, with 0.1 eV of Gaussian smearing, from a structure that the learned potential PET-MAD had chosen and relaxed. The Fermi level and the electrostatic potential are from r²SCAN+rVV10 single points in our DFT code. The work of separation is from r²SCAN+rVV10 single points on the whole and its two parts, in our DFT code. The free sheet's HSE06 band edges, from our DFT code, with spin–orbit shifts from HSE06 runs with and without the coupling in our DFT code, are placed by the electrostatic potential at the sheet's innermost atoms. The values are the cells' weighted mean. The check against measurements used spin–orbit shifts from r²SCAN+rVV10 in VASP, and wasn't repeated with the shifts that are used here.", "check_against_measurements": {"summary": "Against published spectra of 18 monolayers on clean conductors (such as those of Bruix et al.), hole barriers were 0.20 eV off (root mean square, and 0.64 at worst), and the change from one channel to another 0.13 eV off, while three monolayer transistors' electron barriers (Xing et al. and Liu et al.) were 0.16 to 0.63 eV under the calculated ones. The change from one contact to another is much less sure: in those spectra it was 0.23 eV off, no better than predicting no change (0.20), and in devices, mostly of thicker flakes that were calculated as one sheet, it was 0.34 eV off against 0.42, a gain that rests on one laboratory's series, with only 5 of 14 large calculated changes measured at half their size or more. One more measured contact gave no result, as its relaxation didn't settle. A later comparison, with one spectrum each of MoSSe, WSSe, PtTe₂, phosphorene, arsenene and PbI₂ (such as that of Sakano et al.), was worse: their hole barriers were 0.38 eV off (0.73 for phosphorene), and a change of channel 0.41 eV, against 0.73 for predicting none. Beyond those, only the dichalcogenides of Mo and W, PtSe₂, InSe and GaSe were compared. The other properties, the metallic compounds and most of the other contacts weren't.", "properties": {"electron barrier": {"bar": "missed, with an error of 0.23 eV in a change of contact in spectra, against 0.20 for predicting no change, though it met the bar in devices and, over all the spectra, for a change of channel", "least_change_taken_as_resolved": "0.45 eV"}, "hole barrier": {"bar": "missed, with an error of 0.23 eV in a change of contact in spectra, against 0.20 for predicting no change, though it met the bar in devices and, over all the spectra, for a change of channel", "least_change_taken_as_resolved": "0.45 eV"}}, "failed": {"a barrier's change between two contacts, against spectra": "an error in a change of 0.23 eV, against a bar of 0.40 and 0.20 for predicting no change, though it beat that against devices"}}, "limits": "This is an ideal, clean and static contact to an undoped sheet, unlike a metal that is evaporated straight onto one. The free sheet's edges are moved rigidly, which leaves out the contact's screening of the gap and the mixing of their states. Barriers read from transistors can be far lower. Only pure Fe, Co and Ni have spin, and no charge density wave is looked for, though a contact's free top layer can relax into one. The sheet can shift one thin slab's work function by up to about 0.3 eV.", "caution": "Some of these results are doubtful; see the notes after them.", "definitions": "The electron barrier is the sheet's conduction edge less the Fermi level, and the hole barrier the Fermi level less its valence edge. The spacing is between the two facing planes of atoms. The work of separation parts the two without letting either relax.", "free_sheet": {"structure": "quintuple layer", "lattice_A": [4.129, 4.129], "ionisation_energy_eV": 6.283, "electron_affinity_eV": 5.511}, "values": {"electron_barrier_eV": -0.701, "hole_barrier_eV": 1.473, "work_function_of_slab_underside_eV": 4.325, "vacuum_level_change_on_adding_sheet_eV": 0.485, "rigid_work_of_separation_J_per_m2": 0.28, "spacing_between_outer_planes_A": null}, "cells": [{"contact_thickness": "3 layers", "contact_strains": [-0.0289, -0.0289], "area_A2": 14.77, "weight": 0.42, "values": {"electron_barrier_eV": -0.741, "hole_barrier_eV": 1.513, "work_function_of_slab_underside_eV": 4.12, "vacuum_level_change_on_adding_sheet_eV": 0.652, "rigid_work_of_separation_J_per_m2": 0.304, "spacing_between_outer_planes_A": 3.4}, "largest_force_eV_per_A": 0.012, "structure_from_learned_potential": {"cell_A": [[4.129, 0.0, 0.0], [-2.065, 3.576, 0.0], [0.0, 0.0, 31.838]], "symbols": ["Bi", "Bi", "Se", "Se", "Se", "C", "C", "C", "C", "C", "C", "C", "C", "C", "C", "C", "C", "C", "C", "C", "C", "C", "C"], "positions_A": [[2.06, 1.184, 23.288], [4.136, 2.38, 19.402], [2.068, 3.57, 21.314], [2.072, 1.189, 17.844], [4.128, 2.378, 24.838], [-0.682, 1.191, 14.36], [1.383, 2.383, 14.359], [-0.682, 3.574, 14.359], [0.694, 3.574, 14.359], [0.694, 1.19, 14.36], [-1.37, 2.382, 14.359], [0.0, 0.0, 10.816], [2.065, 1.192, 10.816], [0.0, 2.384, 10.816], [2.753, 0.0, 10.816], [0.688, 1.192, 10.816], [2.753, 2.384, 10.816], [0.0, 0.0, 7.0], [2.065, 1.192, 7.0], [0.0, 2.384, 7.0], [1.376, 2.384, 7.0], [1.376, 0.0, 7.0], [-0.688, 1.192, 7.0]]}, "structure_after_dft": {"cell_A": [[4.129, 0.0, 0.0], [-2.065, 3.576, 0.0], [0.0, 0.0, 31.838]], "symbols": ["Bi", "Bi", "Se", "Se", "Se", "C", "C", "C", "C", "C", "C", "C", "C", "C", "C", "C", "C", "C", "C", "C", "C", "C", "C"], "positions_A": [[2.081, 1.201, 22.979], [4.147, 2.394, 19.103], [2.081, 3.585, 21.031], [2.082, 1.202, 17.546], [4.146, 2.393, 24.531], [-0.684, 1.194, 14.145], [1.38, 2.386, 14.146], [-0.684, 3.578, 14.146], [0.692, 3.578, 14.145], [0.692, 1.194, 14.145], [-1.372, 2.386, 14.145], [0.0, 0.0, 10.822], [2.065, 1.192, 10.822], [0.0, 2.384, 10.822], [2.753, 0.0, 10.822], [0.688, 1.192, 10.822], [2.753, 2.384, 10.822], [0.0, 0.0, 7.5], [2.065, 1.192, 7.5], [0.0, 2.384, 7.5], [1.376, 2.384, 7.5], [1.376, 0.0, 7.5], [-0.688, 1.192, 7.5]]}}, {"contact_thickness": "3 layers", "contact_strains": [0.0209, 0.0209], "area_A2": 103.38, "weight": 0.58, "values": {"electron_barrier_eV": -0.672, "hole_barrier_eV": 1.444, "work_function_of_slab_underside_eV": 4.473, "vacuum_level_change_on_adding_sheet_eV": 0.365, "rigid_work_of_separation_J_per_m2": 0.263, "spacing_between_outer_planes_A": null}, "largest_force_eV_per_A": 0.035, "structure_from_learned_potential": {"cell_A": [[-2.065, 10.729, 0.0], [-8.259, -7.152, 0.0], [0.0, 0.0, 31.886]], "symbols": ["Bi", "Bi", "Se", "Se", "Se", "Bi", "Bi", "Se", "Se", "Se", "Bi", "Bi", "Se", "Se", "Se", "Bi", "Bi", "Se", "Se", "Se", "Bi", "Bi", "Se", "Se", "Se", "Bi", "Bi", "Se", "Se", "Se", "Bi", "Bi", "Se", "Se", "Se", "C", "C", "C", "C", "C", "C", "C", "C", "C", "C", "C", "C", "C", "C", "C", "C", "C", "C", "C", "C", "C", "C", "C", "C", "C", "C", "C", "C", "C", "C", "C", "C", "C", "C", "C", "C", "C", "C", "C", "C", "C", "C", "C", "C", "C", "C", "C", "C", "C", "C", "C", "C", "C", "C", "C", "C", "C", "C", "C", "C", "C", "C", "C", "C", "C", "C", "C", "C", "C", "C", "C", "C", "C", "C", "C", "C", "C", "C", "C", "C", "C", "C", "C", "C", "C", "C", "C", "C", "C", "C", "C", "C", "C", "C", "C", "C", "C", "C", "C", "C", "C", "C", "C", "C", "C", "C", "C", "C", "C", "C", "C", "C", "C", "C"], "positions_A": [[-13.058, -1.146, 23.333], [-10.985, 0.05, 19.445], [-13.051, 1.242, 21.365], [-13.043, -1.131, 17.876], [-10.987, 0.048, 24.884], [-15.123, 2.432, 23.33], [-13.053, 3.627, 19.448], [-15.116, 4.824, 21.363], [-15.118, 2.44, 17.89], [-13.056, 3.626, 24.883], [-10.994, 2.43, 23.334], [-8.922, 3.628, 19.451], [-10.989, 4.818, 21.368], [-10.982, 2.439, 17.894], [-8.924, 3.628, 24.883], [-13.059, 6.008, 23.333], [-10.986, 7.201, 19.448], [-13.052, 8.394, 21.364], [-13.051, 6.006, 17.884], [-10.988, 7.201, 24.883], [-6.864, 2.432, 23.332], [-4.791, 3.632, 19.436], [-6.855, 4.819, 21.365], [-6.861, 2.443, 17.887], [-4.796, 3.627, 24.886], [-8.928, 6.008, 23.332], [-6.853, 7.204, 19.444], [-8.921, 8.395, 21.361], [-8.917, 6.016, 17.893], [-6.858, 7.205, 24.883], [-10.994, 9.583, 23.33], [-8.921, 10.783, 19.447], [-10.987, 11.97, 21.367], [-10.979, 9.585, 17.891], [-8.925, 10.778, 24.882], [-7.684, -4.68, 14.312], [-5.293, -3.928, 14.316], [-7.14, -2.234, 14.317], [-8.987, -0.539, 14.314], [-4.749, -1.481, 14.312], [-6.596, 0.213, 14.314], [-8.444, 1.907, 14.315], [-2.359, -0.728, 14.314], [-4.206, 0.966, 14.318], [-6.053, 2.66, 14.316], [-7.901, 4.354, 14.316], [0.032, 0.025, 14.313], [-1.815, 1.719, 14.314], [-3.662, 3.413, 14.319], [-5.511, 5.107, 14.319], [-1.272, 4.166, 14.316], [-3.12, 5.86, 14.321], [-4.967, 7.554, 14.319], [-2.576, 8.306, 14.314], [-0.402, 1.405, 14.313], [-6.271, -4.995, 14.313], [-8.118, -3.3, 14.316], [-1.707, 5.546, 14.316], [-5.728, -2.548, 14.315], [-7.574, -0.853, 14.315], [-9.422, 0.841, 14.314], [-3.336, -1.795, 14.315], [-5.184, -0.1, 14.313], [-7.032, 1.593, 14.313], [-8.879, 3.287, 14.315], [-3.011, 9.687, 14.311], [-2.793, 0.652, 14.317], [-4.64, 2.346, 14.319], [-6.488, 4.04, 14.318], [-2.249, 3.1, 14.315], [-4.098, 4.793, 14.32], [-5.945, 6.487, 14.319], [-3.554, 7.24, 14.32], [-7.716, -4.706, 10.715], [-5.325, -3.953, 10.715], [-7.172, -2.259, 10.715], [-9.02, -0.565, 10.715], [-4.782, -1.506, 10.715], [-6.629, 0.188, 10.715], [-8.476, 1.882, 10.715], [-2.391, -0.753, 10.715], [-4.238, 0.941, 10.715], [-6.086, 2.635, 10.715], [-7.933, 4.329, 10.715], [0.0, 0.0, 10.715], [-1.847, 1.694, 10.715], [-3.695, 3.388, 10.715], [-5.542, 5.082, 10.715], [-1.304, 4.141, 10.715], [-3.151, 5.835, 10.715], [-4.999, 7.529, 10.715], [-2.608, 8.282, 10.715], [-0.869, 2.761, 10.715], [-6.738, -3.639, 10.715], [-8.585, -1.945, 10.715], [-2.173, 6.902, 10.715], [-6.194, -1.192, 10.715], [-8.042, 0.502, 10.715], [-9.889, 2.196, 10.715], [-3.804, -0.439, 10.715], [-5.651, 1.255, 10.715], [-7.498, 2.949, 10.715], [-7.281, -6.086, 10.715], [-1.413, 0.314, 10.715], [-3.26, 2.008, 10.715], [-5.108, 3.702, 10.715], [-6.955, 5.396, 10.715], [-2.717, 4.455, 10.715], [-4.564, 6.149, 10.715], [-4.347, -2.886, 10.715], [-4.021, 8.596, 10.715], [-7.716, -4.706, 7.0], [-5.325, -3.953, 7.0], [-7.172, -2.259, 7.0], [-9.02, -0.565, 7.0], [-4.782, -1.506, 7.0], [-6.629, 0.188, 7.0], [-8.476, 1.882, 7.0], [-2.391, -0.753, 7.0], [-4.238, 0.941, 7.0], [-6.086, 2.635, 7.0], [-7.933, 4.329, 7.0], [0.0, 0.0, 7.0], [-1.847, 1.694, 7.0], [-3.695, 3.388, 7.0], [-5.542, 5.082, 7.0], [-1.304, 4.141, 7.0], [-3.151, 5.835, 7.0], [-4.999, 7.529, 7.0], [-2.608, 8.282, 7.0], [-0.435, 1.38, 7.0], [-6.303, -5.019, 7.0], [-8.15, -3.325, 7.0], [-1.739, 5.521, 7.0], [-5.76, -2.572, 7.0], [-7.607, -0.878, 7.0], [-9.454, 0.816, 7.0], [-3.369, -1.82, 7.0], [-5.216, -0.126, 7.0], [-7.064, 1.568, 7.0], [-8.911, 3.262, 7.0], [-3.043, 9.662, 7.0], [-2.825, 0.627, 7.0], [-4.673, 2.321, 7.0], [-6.52, 4.015, 7.0], [-2.282, 3.074, 7.0], [-4.13, 4.768, 7.0], [-5.977, 6.462, 7.0], [-3.586, 7.215, 7.0]]}, "structure_after_dft": {"cell_A": [[-2.065, 10.729, 0.0], [-8.259, -7.152, 0.0], [0.0, 0.0, 31.886]], "symbols": ["Bi", "Bi", "Se", "Se", "Se", "Bi", "Bi", "Se", "Se", "Se", "Bi", "Bi", "Se", "Se", "Se", "Bi", "Bi", "Se", "Se", "Se", "Bi", "Bi", "Se", "Se", "Se", "Bi", "Bi", "Se", "Se", "Se", "Bi", "Bi", "Se", "Se", "Se", "C", "C", "C", "C", "C", "C", "C", "C", "C", "C", "C", "C", "C", "C", "C", "C", "C", "C", "C", "C", "C", "C", "C", "C", "C", "C", "C", "C", "C", "C", "C", "C", "C", "C", "C", "C", "C", "C", "C", "C", "C", "C", "C", "C", "C", "C", "C", "C", "C", "C", "C", "C", "C", "C", "C", "C", "C", "C", "C", "C", "C", "C", "C", "C", "C", "C", "C", "C", "C", "C", "C", "C", "C", "C", "C", "C", "C", "C", "C", "C", "C", "C", "C", "C", "C", "C", "C", "C", "C", "C", "C", "C", "C", "C", "C", "C", "C", "C", "C", "C", "C", "C", "C", "C", "C", "C", "C", "C", "C", "C", "C", "C", "C", "C"], "positions_A": [[-13.051, -1.14, 23.287], [-10.988, 0.052, 19.394], [-13.05, 1.244, 21.34], [-13.047, -1.142, 17.825], [-10.985, 0.052, 24.842], [-15.115, 2.437, 23.287], [-13.053, 3.628, 19.396], [-15.115, 4.822, 21.34], [-15.12, 2.438, 17.829], [-13.051, 3.628, 24.842], [-10.986, 2.436, 23.287], [-8.922, 3.629, 19.399], [-10.988, 4.82, 21.341], [-10.986, 2.437, 17.833], [-8.921, 3.63, 24.842], [-13.051, 6.014, 23.288], [-10.986, 7.205, 19.399], [-13.051, 8.398, 21.341], [-13.052, 6.01, 17.833], [-10.986, 7.206, 24.842], [-6.857, 2.437, 23.287], [-4.792, 3.629, 19.393], [-6.857, 4.823, 21.34], [-6.858, 2.438, 17.833], [-4.792, 3.629, 24.842], [-8.921, 6.013, 23.287], [-6.855, 7.205, 19.392], [-8.92, 8.396, 21.337], [-8.922, 6.014, 17.834], [-6.857, 7.206, 24.841], [-10.986, 9.589, 23.287], [-8.923, 10.781, 19.398], [-10.987, 11.975, 21.34], [-10.985, 9.588, 17.834], [-8.921, 10.782, 24.841], [-7.685, -4.682, 14.235], [-5.294, -3.929, 14.236], [-7.141, -2.235, 14.243], [-8.988, -0.541, 14.237], [-4.75, -1.482, 14.234], [-6.598, 0.212, 14.239], [-8.445, 1.906, 14.24], [-2.36, -0.729, 14.236], [-4.207, 0.965, 14.24], [-6.054, 2.659, 14.236], [-7.902, 4.353, 14.238], [0.031, 0.024, 14.236], [-1.816, 1.718, 14.237], [-3.664, 3.412, 14.239], [-5.511, 5.106, 14.236], [-1.273, 4.165, 14.239], [-3.12, 5.859, 14.239], [-4.968, 7.553, 14.238], [-2.577, 8.306, 14.236], [-0.404, 1.404, 14.237], [-6.272, -4.995, 14.234], [-8.119, -3.302, 14.241], [-1.708, 5.545, 14.238], [-5.728, -2.548, 14.238], [-7.576, -0.854, 14.242], [-9.423, 0.839, 14.238], [-3.338, -1.796, 14.236], [-5.185, -0.102, 14.237], [-7.032, 1.592, 14.237], [-8.88, 3.286, 14.24], [-3.012, 9.686, 14.233], [-2.794, 0.651, 14.24], [-4.642, 2.346, 14.239], [-6.489, 4.039, 14.237], [-2.251, 3.098, 14.237], [-4.098, 4.792, 14.238], [-5.946, 6.486, 14.237], [-3.555, 7.239, 14.239], [-7.716, -4.706, 10.7], [-5.325, -3.953, 10.7], [-7.172, -2.259, 10.7], [-9.02, -0.565, 10.7], [-4.782, -1.506, 10.7], [-6.629, 0.188, 10.7], [-8.476, 1.882, 10.7], [-2.391, -0.753, 10.7], [-4.238, 0.941, 10.7], [-6.086, 2.635, 10.7], [-7.933, 4.329, 10.7], [0.0, 0.0, 10.7], [-1.847, 1.694, 10.7], [-3.695, 3.388, 10.7], [-5.542, 5.082, 10.7], [-1.304, 4.141, 10.7], [-3.151, 5.835, 10.7], [-4.999, 7.529, 10.7], [-2.608, 8.282, 10.7], [-0.869, 2.761, 10.7], [-6.738, -3.639, 10.7], [-8.585, -1.945, 10.7], [-2.173, 6.902, 10.7], [-6.194, -1.192, 10.7], [-8.042, 0.502, 10.7], [-9.889, 2.196, 10.7], [-3.804, -0.439, 10.7], [-5.651, 1.255, 10.7], [-7.498, 2.949, 10.7], [-7.281, -6.086, 10.7], [-1.413, 0.314, 10.7], [-3.26, 2.008, 10.7], [-5.108, 3.702, 10.7], [-6.955, 5.396, 10.7], [-2.717, 4.455, 10.7], [-4.564, 6.149, 10.7], [-4.347, -2.886, 10.7], [-4.021, 8.596, 10.7], [-7.716, -4.706, 7.132], [-5.325, -3.953, 7.132], [-7.172, -2.259, 7.132], [-9.02, -0.565, 7.132], [-4.782, -1.506, 7.132], [-6.629, 0.188, 7.132], [-8.476, 1.882, 7.132], [-2.391, -0.753, 7.132], [-4.238, 0.941, 7.132], [-6.086, 2.635, 7.132], [-7.933, 4.329, 7.132], [0.0, 0.0, 7.132], [-1.847, 1.694, 7.132], [-3.695, 3.388, 7.132], [-5.542, 5.082, 7.132], [-1.304, 4.141, 7.132], [-3.151, 5.835, 7.132], [-4.999, 7.529, 7.132], [-2.608, 8.282, 7.132], [-0.435, 1.38, 7.132], [-6.303, -5.019, 7.132], [-8.15, -3.325, 7.132], [-1.739, 5.521, 7.132], [-5.76, -2.572, 7.132], [-7.607, -0.878, 7.132], [-9.454, 0.816, 7.132], [-3.369, -1.82, 7.132], [-5.216, -0.126, 7.132], [-7.064, 1.568, 7.132], [-8.911, 3.262, 7.132], [-3.043, 9.662, 7.132], [-2.825, 0.627, 7.132], [-4.673, 2.321, 7.132], [-6.52, 4.015, 7.132], [-2.282, 3.074, 7.132], [-4.13, 4.768, 7.132], [-5.977, 6.462, 7.132], [-3.586, 7.215, 7.132]]}}], "notes_on_the_results": {"why_null": "Values of spacing_between_outer_planes_A that aren't known to be sound are left out.", "notes": ["in the first cell, the learned potential slid the contact's top layer out of its crystal's stacking, so a second start was made with that slide forbidden; once DFT had relaxed both freely, the second was 0.5 meV/Å² higher in energy, so the first is given", "in the first cell, the contact's top layer has slid 1.4 Å out of its crystal's stacking, so the barriers and the step in the vacuum level include any change that this makes in the contact", "in the slab's own method the sheet's conduction edge lies at −0.19 eV from the Fermi level, so with 0.1 eV of smearing electrons enter that band and hold the Fermi level there; the electron barrier uses HSE06's edge with its spin–orbit shift, which lies at −0.51 eV from that one", "a negative electron barrier means that there is none, and its size is overstated, by up to 0.51 eV, since in the slab's own method, which has no spin–orbit coupling, that band begins to fill so much later"]}, "run_times": ["starting structure from the learned potential PET-MAD, 3 runs (23 to 149 atoms): 41 to 87 s each on 16 vCPUs (AMD EPYC).", "r²SCAN+rVV10 relaxation in our DFT code, 2 runs (23 atoms): 89 to 503 s each on 16 vCPUs (AMD EPYC, Intel Xeon).", "r²SCAN+rVV10 single point in our DFT code (23 atoms): 36 s on 16 vCPUs (AMD EPYC).", "r²SCAN+rVV10 single points on the whole and its two parts in our DFT code (23 atoms): 64 s on 16 vCPUs (AMD EPYC).", "r²SCAN+rVV10 relaxation in our DFT code (149 atoms): 227 s on 60 vCPUs (AMD EPYC).", "r²SCAN+rVV10 single point in our DFT code (149 atoms): 177 s on 60 vCPUs (AMD EPYC).", "r²SCAN+rVV10 single points on the whole and its two parts in our DFT code (149 atoms): 102 s on 60 vCPUs (AMD EPYC).", "HSE06 run on the free sheet of Bi₂Se₃ for its spin–orbit shifts, without the coupling, started from r²SCAN, in our DFT code (5 atoms): 58 s on 16 vCPUs (Intel Xeon).", "HSE06 run on the free sheet of Bi₂Se₃ for its spin–orbit shifts, with the coupling, started from r²SCAN, in our DFT code (5 atoms): 725 s on 16 vCPUs (Intel Xeon)."]}